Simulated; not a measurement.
{"formula": "Zr2PdGa3", "space_group": "Cm", "property": "orbital make-up of the electronic states", "method": {"name": "r²SCAN, with Löwdin's projections of the states", "program": "our DFT code", "known_error": "In our tests on 61 crystals, our DFT code and VASP agreed within 0.05 eV on a centre and 1 point on a share nine times in ten, but another choice of orbitals often changes a share by 10 to 60% of itself, and typically moves a centre by 0.1 eV, or by 0.3 for an early metal's d and 0.7 for a metal's p."}, "notes": ["Our DFT code projects the states on free atoms' orbitals, made orthogonal by Löwdin's method, and our own script averages over energy, so counts and shares are approximate.", "A shell's centre is the mean energy of the middle 80% of its filled states, over all its element's atoms, and its marks are the means around their 10% and 90% points. Its count includes its share of the bonds, so a formally empty shell has one too.", "Energies are from the Fermi level, and states are counted down to −12 eV, or −17 for Zr 4d, Ga 4s and Ga 4p. A shell may have gaps between its marks, so its centre is a mean and needn't be a level. Weight in a distant band can pull a mark far out, and the centre too.", "Densities of states are of both spins, and are converged to about 5%, except beside narrow peaks and in dips. Those at the Fermi level are averaged over about 0.1 eV, so beside a steep edge they take in its tail.", "The rest of the states lies in shells that aren't named, such as most elements' outer s, or in no orbital, as between the atoms. Most metals' empty p shells aren't projected on, so their neighbours' counts and shares take in part of that weight."], "values": {"filled_shells": {"Zr 4d": {"electrons_per_atom": 3.0, "centre_eV": -1.92, "lower_mark_eV": -5.8, "upper_mark_eV": -0.3}, "Pd 4d": {"electrons_per_atom": 9.2, "centre_eV": -3.68, "lower_mark_eV": -4.8, "upper_mark_eV": -2.0}, "Ga 4s": {"electrons_per_atom": 1.0, "centre_eV": -7.06, "lower_mark_eV": -9.5, "upper_mark_eV": -2.6}, "Ga 4p": {"electrons_per_atom": 2.3, "centre_eV": -3.13, "lower_mark_eV": -7.3, "upper_mark_eV": -0.7}}, "states_at_the_fermi_level_per_eV_per_atom": 0.43, "mean_states_per_eV_per_atom_in_ranges_from_the_fermi_level": {"−1.5 to 0 eV": 0.63, "−0.3 to 0 eV": 0.58, "0 to 0.3 eV": 0.41, "0 to 1.5 eV": 0.4}, "shares_at_the_fermi_level_percent": {"Zr 4d": 65, "Ga 4p": 20, "Pd 4d": 9, "Ga 4s": 2, "the rest": 4}, "states_at_the_fermi_level_per_eV_per_atom_of_its_element": {"Zr 4d": 0.83, "Pd 4d": 0.23, "Ga 4s": 0.014, "Ga 4p": 0.17}}, "structure": {"cell": {"a": 10.007, "b": 4.222, "c": 6.599, "beta": 131.24}, "sites": [["Zr", "2a", 0, 0, 0], ["Zr", "2a", 0.0833, 0, 0.5842], ["Pd", "2a", 0.3725, 0, 0.1883], ["Ga", "2a", 0.377, 0, 0.5903], ["Ga", "2a", 0.6939, 0, 0.4154], ["Ga", "2a", 0.7047, 0, 0.9959]], "relaxed_in": "r²SCAN", "starting_structure": "a calculated one from the Alexandria database"}, "ground_state": {"method": "r²SCAN", "program": "our DFT code", "energy_above_hull_meV_per_atom": 14, "magnetic_order": "none"}, "notes_on_the_results": {"notes": ["Within 1.5 eV of the Fermi level the density of states, per eV and atom and averaged over about 0.1 eV, is highest (0.77) at −0.45 eV. Within 1.5 eV of the Fermi level it is lowest (0.35) at +0.50 eV."]}, "run_times": {"this_property": ["Our DFT code, r²SCAN single point with density of states (6 atoms, 10×10×10 k-mesh, 18×18×18 k-mesh for the density of states): 83 s on 16 vCPUs (AMD EPYC)."]}}